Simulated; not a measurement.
{"formula": "Zr6FeSb2", "space_group": "P-62m", "property": "relaxed structure and formation energy", "method": {"name": "r²SCAN", "program": "dft", "known_error": "On magnetic metals in our tests, it missed measured formation enthalpies by 0.08 eV per atom and volumes by 2% on average."}, "notes": ["A learned potential took the relaxation's first steps, and DFT finished it. No distortion of lower symmetry was looked for, except any that an order of spins or orbitals brings, so the crystal may be unstable against one.", "The values with spin–orbit coupling rest on a further run, with no atom moved and the spins started along c. All the others leave it out.", "The hull is built from a list of measured and predicted phases of these elements, in the same method. Most of those were relaxed by a learned potential and then loosely by DFT, which in a few left the potential's cell as it was.", "In our tests the cohesive energies of 22 transition metals missed by 0.4 eV per atom on average, and a compound carries its elements' errors in proportion.", "The states at the Fermi level are averaged over about 0.1 eV.", "A label such as Zr1 counts that element's sites, in the structure's order.", "The formation energy is relative to ω-Zr (lower in r²SCAN than its usual form), ferromagnetic bcc Fe and rhombohedral Sb.", "Our list of phases has no other structure of this formula, so none was compared.", "r²SCAN puts the magnetic metals Cr, Fe and Co too low in energy beside many of their compounds, so one that has been made can seem unstable, most of all where that element is among its competing phases. In our tests, the formation energies of CoSb, Co₂P, Zr₂Co, HfCo₂, FeGe, FeSi and Cr₃Si lay about 0.1 to 0.2 eV per atom above measured ones, but those of Pt's alloys with Cr or Fe (CrPt₃, FePt, FePt₃ and Fe₃Pt) lay about as far below.", "r²SCAN can give a metal moments that are too large, or that the real one lacks, and can choose the wrong order."], "values": {"formation_energy_eV_per_atom": -0.546, "energy_above_hull_meV_per_atom": 0, "cohesive_energy_eV_per_atom": 5.42, "band_gap_eV": 0.0, "states_at_fermi_level_per_eV_per_atom": 0.64, "unenhanced_sommerfeld_coefficient_mJ_per_K2_per_mol_of_atoms": 1.5, "density_g_per_cm3": 7.26, "volume_Å3_per_atom": 21.5, "magnetic_order": "antiferromagnetic", "kind_of_order_is_decided_in_this_method": true, "net_moment_μB_per_formula_unit": 0.0, "formation_energy_with_spin_orbit_eV_per_atom": -0.546, "band_gap_with_spin_orbit_eV": 0.0, "states_at_fermi_level_with_spin_orbit_per_eV_per_atom": 0.64, "dimensions_of_bonding": 3, "is_polar": false, "nearest_neighbours_Å": {"Zr–Fe": 2.62, "Zr–Sb": 3.0}, "neighbours": {"Zr1": "4 Sb at 3.00 Å, 1 Fe at 3.14 Å and 8 Zr (4 at 3.30, 2 at 3.33 and 2 at 3.70 Å)", "Zr2": "2 Fe at 2.62 Å (90° apart), 2 Sb at 3.02 Å and 10 Zr at 3.22 to 3.70 Å", "Fe": "9 Zr (6 at 2.62 and 3 at 3.14 Å)", "Sb": "9 Zr (6 at 3.00 and 3 at 3.02 Å)"}, "shortest_distances_of_other_pairs_Å": {"Fe–Fe": 3.7, "Sb–Sb": 3.7}, "lowest_mixture_of_other_formulas": [{"formula": "Zr3Sb", "space_group": "I-4", "share_of_atoms": 0.667, "formation_energy_eV_per_atom": -0.577, "structure_is_from": "the Materials Project"}, {"formula": "ZrFe2", "space_group": "Fd-3m", "share_of_atoms": 0.167, "formation_energy_eV_per_atom": -0.199, "structure_is_from": "the Materials Project"}, {"formula": "Zr2Sb", "space_group": "I4/mmm", "share_of_atoms": 0.167, "formation_energy_eV_per_atom": -0.745, "structure_is_from": "the Materials Project"}], "energy_above_that_mixture_meV_per_atom": -4}, "structure": {"cell": {"a": 7.773, "c": 3.699}, "sites": [["Zr", "3f", 0.4038, 0, 0], ["Zr", "3g", 0.7606, 0, 0.5], ["Fe", "1a", 0, 0, 0], ["Sb", "2d", "1/3", "2/3", 0.5]], "relaxed_in": "r²SCAN", "before_relaxation": {"source": "a calculated one from the Materials Project", "space_group": "P-62m", "cell": {"a": 7.78, "c": 3.691}, "sites": [["Zr", "3f", 0.4033, 0, 0], ["Zr", "3g", 0.7609, 0, 0.5], ["Fe", "1a", 0, 0, 0], ["Sb", "2d", "1/3", "2/3", 0.5]]}}, "notes_on_the_results": {"notes": ["The relaxed crystal is itself among the listed phases, one from the Materials Project, and the Materials Project or the COD lists a sample in its space group."]}, "run_times": {"relaxation_and_ground_state": ["r²SCAN single point, 12 runs (9 atoms): from 6 s (275 k-points, light settings) to 2.1 min (637 k-points, spin-polarised) on 4 vCPUs (AMD EPYC), summing to 10 min.", "r²SCAN single point, 11 runs (spin-polarised): from 26 s (18 atoms, 180 k-points, light settings) to 5.3 min (36 atoms, 144 k-points, light settings) on 16 vCPUs, summing to 19 min.", "r²SCAN relaxation (9 atoms, 250 k-points, spin-polarised, 6 steps): 54 s on 16 vCPUs (AMD EPYC).", "r²SCAN single point with band energies (18 atoms, 312 k-points, bands at 128 k-points, spin-polarised): 1.9 min on 16 vCPUs (AMD EPYC).", "r²SCAN single point with density of states (18 atoms, 64 k-points, 512-point k-mesh for the density of states, spin-polarised): 74 s on 16 vCPUs (Intel Xeon).", "r²SCAN+SOC single point with density of states (18 atoms, 64 k-points, 512-point k-mesh for the density of states): 8.8 min on 16 vCPUs (AMD EPYC).", "Together these used 9.3 vCPU-hours."]}}